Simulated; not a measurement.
{"formula": "La2PN", "space_group": "P2/c", "property": "phonon spectrum", "method": {"name": "harmonic phonons by finite displacements in r²SCAN", "program": "The DFT code for the forces and phonopy 4.13 for the interpolation, with our own scripts for the force constants and sums", "known_error": "In our tests of r²SCAN on insulators without moments, the highest optical frequency at Γ, without any longitudinal shift, was typically 1.3% from the measured one (91 crystals) and the entropy at 298 K 1.2% (62), with nine in ten within about 6 and 4%, but one soft polar mode was 30% too low."}, "notes": ["The force constants are from frozen waves at 8 distinct wavevectors, on a superlattice that is at least 11 Å across.", "The LO–TO splitting is from Born charges and ε∞ found by perturbation theory with r²SCAN.", "The optical frequencies at Γ are without the shift of the longitudinal modes.", "The sums over the modes are given whether or not the crystal survives to each temperature, and leave out anharmonicity and thermal expansion.", "An instability between the calculated wavevectors could be missed, as could a weak one to a uniform strain.", "The Debye temperature is that of a Debye spectrum with the same mean frequency, and can lie far from the usual one, which rests on the sound waves.", "The dispersion's lines are in the reciprocal axes of the conventional cell, and run from Γ up to the wave that doubles the primitive cell. A point with * is interpolated, which is least sure for the lowest branches, and can make a real mode imaginary. At ζ = 0 the longitudinal modes have their shift for that direction.", "Wavevectors q are in the reciprocal axes of the conventional cell."], "values": {"has_imaginary_modes": false, "highest_frequency_cm-1": 451, "optical_frequencies_at_gamma_cm-1": [66, 66, 70, 70, 87, 91, 97, 103, 105, 108, 113, 113, 114, 117, 126, 130, 148, 153, 158, 167, 169, 177, 193, 202, 207, 213, 213, 219, 224, 228, 232, 234, 243, 255, 265, 272, 293, 296, 324, 343, 352, 362, 373, 394, 401], "highest_longitudinal_frequency_at_gamma_cm-1": 438, "frequencies_at_zone_boundary_cm-1": {"q = (0, 0, 1/2)": [38, 38, 40, 40, 70, 70, 84, 84, 90, 90, 106, 106, 108, 108, 113, 113, 126, 126, 133, 133, 161, 161, 163, 163, 197, 197, 209, 209, 224, 224, 231, 231, 232, 232, 237, 237, 269, 269, 289, 289, 330, 330, 343, 343, 388, 388, 413, 413], "q = (0, 1/2, 0)": [39, 50, 58, 60, 68, 69, 81, 86, 92, 96, 98, 99, 100, 118, 121, 127, 136, 138, 142, 147, 150, 159, 168, 177, 187, 196, 212, 213, 224, 226, 228, 230, 232, 235, 243, 264, 267, 271, 288, 294, 330, 346, 349, 378, 379, 405, 429, 450], "q = (1/2, 0, 0)": [43, 45, 58, 61, 72, 78, 83, 85, 90, 91, 103, 104, 108, 115, 119, 120, 125, 135, 146, 149, 159, 163, 165, 166, 196, 210, 212, 212, 217, 224, 230, 236, 239, 240, 242, 259, 265, 273, 281, 292, 309, 343, 353, 353, 418, 421, 422, 451], "q = (1/2, 1/2, 0)": [43, 51, 52, 58, 66, 71, 71, 84, 90, 100, 104, 108, 109, 112, 114, 122, 143, 146, 153, 163, 167, 171, 172, 177, 203, 204, 221, 222, 226, 226, 228, 232, 239, 242, 243, 269, 274, 282, 288, 295, 341, 378, 394, 396, 407, 411, 415, 432], "q = (1/2, 1/2, 1/2)": [45, 45, 64, 64, 72, 72, 80, 80, 86, 86, 105, 105, 111, 111, 123, 123, 132, 132, 154, 154, 175, 175, 179, 179, 204, 204, 222, 222, 226, 226, 232, 232, 234, 234, 243, 243, 287, 287, 296, 296, 351, 351, 403, 403, 409, 409, 420, 420], "q = (0, 1/2, 1/2)": [48, 48, 60, 60, 65, 65, 85, 85, 90, 90, 104, 104, 110, 110, 124, 124, 138, 138, 146, 146, 156, 156, 167, 167, 195, 195, 217, 217, 223, 223, 227, 227, 241, 241, 250, 250, 274, 274, 297, 297, 341, 341, 351, 351, 400, 400, 441, 441], "q = (1/2, 0, 1/2)": [49, 49, 59, 59, 68, 68, 79, 79, 96, 96, 102, 102, 110, 110, 121, 121, 130, 130, 143, 143, 166, 166, 168, 168, 195, 195, 209, 209, 227, 227, 228, 228, 238, 238, 240, 240, 271, 271, 289, 289, 321, 321, 359, 359, 419, 419, 434, 434]}, "dispersion_cm-1": {"(ζ, 0, 0)": {"ζ = 0": [0, 0, 0, 66, 66, 70, 70, 87, 92, 97, 103, 105, 108, 113, 113, 114, 119, 126, 130, 148, 153, 158, 167, 169, 181, 193, 202, 207, 213, 219, 224, 228, 232, 234, 243, 249, 265, 272, 274, 293, 296, 334, 343, 352, 373, 394, 401, 438], "ζ = 1/4*": [34, 37, 59, 60, 63, 73, 87, 89, 91, 95, 98, 104, 105, 109, 116, 117, 122, 129, 134, 150, 154, 158, 166, 167, 190, 202, 206, 211, 218, 226, 226, 232, 235, 235, 242, 253, 268, 272, 278, 294, 303, 339, 346, 361, 385, 409, 413, 444], "ζ = 1/2": [43, 45, 58, 61, 72, 78, 83, 85, 90, 91, 103, 104, 108, 115, 119, 120, 125, 135, 146, 149, 159, 163, 165, 166, 196, 210, 212, 212, 217, 224, 230, 236, 239, 240, 242, 259, 265, 273, 281, 292, 309, 343, 353, 353, 418, 421, 422, 451]}, "(0, ζ, 0)": {"ζ = 0": [0, 0, 0, 66, 66, 70, 70, 87, 91, 97, 103, 105, 108, 113, 113, 115, 117, 127, 130, 148, 153, 158, 167, 169, 177, 193, 202, 211, 213, 213, 224, 228, 232, 234, 243, 255, 256, 265, 272, 295, 296, 324, 352, 362, 373, 391, 401, 430], "ζ = 1/4*": [24, 33, 49, 66, 71, 75, 75, 87, 96, 99, 99, 101, 102, 110, 116, 117, 128, 129, 137, 147, 148, 158, 169, 172, 183, 194, 209, 213, 218, 218, 224, 231, 234, 236, 241, 262, 263, 268, 286, 291, 316, 339, 350, 368, 382, 387, 416, 440], "ζ = 1/2": [39, 50, 58, 60, 68, 69, 81, 86, 92, 96, 98, 99, 100, 118, 121, 127, 136, 138, 142, 147, 150, 159, 168, 177, 187, 196, 212, 213, 224, 226, 228, 230, 232, 235, 243, 264, 267, 271, 288, 294, 330, 346, 349, 378, 379, 405, 429, 450]}, "(0, 0, ζ)": {"ζ = 0": [0, 0, 0, 66, 66, 70, 70, 87, 91, 97, 103, 105, 108, 113, 113, 114, 118, 126, 130, 148, 153, 158, 167, 169, 193, 199, 207, 209, 213, 219, 224, 228, 232, 234, 238, 243, 265, 272, 293, 296, 315, 334, 343, 352, 373, 394, 401, 422], "ζ = 1/4*": [19, 21, 38, 55, 56, 75, 77, 86, 92, 99, 100, 104, 109, 111, 112, 116, 121, 125, 128, 143, 157, 159, 165, 167, 194, 199, 208, 210, 217, 225, 225, 230, 231, 234, 236, 243, 266, 271, 291, 292, 320, 336, 339, 350, 377, 398, 401, 420], "ζ = 1/2": [38, 38, 40, 40, 70, 70, 84, 84, 90, 90, 106, 106, 108, 108, 113, 113, 126, 126, 133, 133, 161, 161, 163, 163, 197, 197, 209, 209, 224, 224, 231, 231, 232, 232, 237, 237, 269, 269, 289, 289, 330, 330, 343, 343, 388, 388, 413, 413]}}, "density_of_states": {"bin_width_cm-1": 25, "percent_of_modes": [0, 4, 7, 10, 12, 8, 9, 3, 9, 12, 3, 6, 1, 3, 3, 3, 4, 2, 0]}, "mean_frequency_cm-1": 197, "mean_frequency_by_element_cm-1": {"La": 117, "P": 226, "N": 327}, "debye_temperature_of_the_mean_frequency_K": 378, "widest_gap_cm-1": 0, "zero_point_energy_meV_per_atom": 36.6, "vibrational_free_energy_meV_per_atom": {"50 K": 36, "100 K": 32, "200 K": 15, "298 K": -13, "600 K": -141, "1000 K": -369}, "vibrational_entropy_J_per_K_mol_atoms": {"50 K": 3.6, "100 K": 10.7, "200 K": 23.0, "298 K": 31.7, "600 K": 48.2, "1000 K": 60.8}, "isochoric_heat_capacity_J_per_K_mol_atoms": {"50 K": 6.7, "100 K": 14.1, "200 K": 20.6, "298 K": 22.8, "600 K": 24.4, "1000 K": 24.7}, "isochoric_specific_heat_at_298_K_J_per_g_K": 0.282, "mean_on_site_force_constant_N_per_m": {"La": 139, "P": 99, "N": 94}, "rms_displacement_along_one_axis_at_298_K_Å": {"La": 0.088, "P": 0.09, "N": 0.105}, "rms_displacement_along_one_axis_at_0_K_Å": {"La": 0.036, "P": 0.052, "N": 0.065}, "rms_displacement_by_axis_at_298_K_Å": {"La": {"a": 0.091, "b": 0.09, "c": 0.083}, "P": {"a": 0.092, "b": 0.091, "c": 0.089}, "N": {"a": 0.109, "b": 0.111, "c": 0.096}}}, "structure": {"cell": {"a": 5.98, "b": 5.947, "c": 12.394, "beta": 116.85}, "sites": [["La", "4g", 0.0976, 0.2243, 0.1046], ["La", "4g", 0.3191, 0.2343, 0.8548], ["P", "4g", 0.3831, 0.2648, 0.3752], ["N", "4g", 0.0502, 0.1707, 0.6233]], "relaxed_in": "r²SCAN", "starting_structure": "a calculated one from the Alexandria database"}, "ground_state": {"method": "r²SCAN", "program": "dft", "energy_above_hull_meV_per_atom": 100, "magnetic_order": "none"}, "notes_on_the_results": {"notes": ["The zone's boundary is listed only where a wave doubles the cell. The softest mode there has 87% of its kinetic energy on La, and moves the atoms mostly along b.", "The spectrum has no gap wider than 6 cm⁻¹.", "The remaining notes are on the crystal's structure and ground state.", "At its size, the gap in r²SCAN is typically 20 to 40% too narrow, by our tests, and can be under half the real one."]}, "run_times": {"this_property": ["r²SCAN single point, 109 runs: from 26 s (16 atoms, 144 k-points) to 3.0 min (32 atoms, 72 k-points) on 16 vCPUs, summing to 2.2 h.", "r²SCAN DFPT permittivity and Born charges with their ground state (16 atoms, 100 k-points, 320-point k-mesh for the density and further k-points of its own for the field's response): 6.0 min on 16 vCPUs (Intel Xeon).", "phonopy, phonon spectrum and thermal properties from given force constants (16 atoms): 9 s on 4 vCPUs (Intel Xeon).", "phonopy, phonon density of states from given force constants (16 atoms): 3 s on 4 vCPUs (Intel Xeon).", "phonopy, phonon dispersion from given force constants (16 atoms): 1 s on 4 vCPUs (Intel Xeon).", "Together these used 37 vCPU-hours."]}}